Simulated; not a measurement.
{"material": "amorphous Si₄₂N₃₂H₂₆ at 2.024 g/cm³", "family": "covalent amorphous films", "design": {"base": "Si", "second": "H", "second_percent": 26, "third": "N", "third_percent": 32, "fourth": null, "fourth_percent": 0, "packing": 79}, "nominal_atomic_percent": {"H": 26.0, "N": 32.0, "Si": 42.0}, "method": "One cell of this glass, which learned potentials quenched from the melt and DFT then relaxed. One cell's values scatter about the glass's. Springs hindered gas molecules from forming while it was hot, and where there is Si they also hinder any O from bonding to C or H. The density is an input. So fast a quench leaves far more dangling bonds than a real film has, and the composition may really crystallise or unmix. VASP then calculated the cells in r²SCAN+rVV10 at one k-point, without spin. A cell counts as relaxed if no force is over 0.15 eV/Å. A learned potential proposes how the ions follow a strain or a field, and directions in which it slides are pinned. That can leave one cell's modulus a fifth too high. The moduli are Voigt's averages, an upper bound. Neighbours are counted within 0.4 Å of the sum of their covalent radii but not across four-membered rings, and their means are over the atoms other than hydrogen. The mean bond length averages each kind of bond's median, and leaves out bonds to hydrogen. The formation energy is from the elements' crystals and molecules, whose runs had their own cutoff and k-meshes, with no correction. The electrons' responses are plain r²SCAN's. The spectrum is of independent electrons on a finer mesh, with the empty bands raised by HSE06's shift. The index is at 633 nm, from ε∞ in a finite field, with that spectrum's dispersion. A defect's absorption can pull a cell's index below √ε∞.", "check_against_measurements": {"summary": "Against measurements on deposited films, at their measured densities, this method's mean error, and its root-mean-square error in a change, were: Young's modulus 15% high and 31% (9 cases, and 4 with no value); index 31% high and 76% (10 cases, and 7 with no value); dielectric constant κ 4% low and 23% (13 cases, and 1 with no value). Over amorphous materials of all sorts, they were 1% high and 2% for 50 bond lengths, and 1% high and 13% for 53 coordination numbers. The index did no better than predicting no change. No formation energy or thermal conductivity was compared.", "properties": {"Young's modulus": {"bar": "missed, with an error in a change of 31%, against a bar of 22% and 143% for predicting no change", "least_change_taken_as_resolved": "37%"}, "dielectric constant κ": {"bar": "missed, with an error in a change of 23%, against a bar of 15% and 40% for predicting no change", "least_change_taken_as_resolved": "27%"}, "mean bond length": {"bar": "missed, with an error in a change of 2.7% among films, against a bar of 2% and 22% for predicting no change", "least_change_taken_as_resolved": "4%"}, "mean coordination number": {"bar": "missed, with an error in a change of 13% (15% among films), against a bar of 10% and 69% for predicting no change", "least_change_taken_as_resolved": "17%"}}, "failed": {"refractive index": "an error in a change of 76%, against a bar of 3.5% and 18% for predicting no change"}}, "atoms_in_the_cell": {"H": 32, "N": 38, "Si": 51}, "density_g_per_cm3": 2.024, "youngs_modulus_gpa": 79.592, "mean_coordination": 3.539, "mean_bond_length_angstrom": 1.903, "formation_energy_ev_per_atom": -0.498, "pressure_gpa": -2.417, "static_dielectric_constant": 7.299, "refractive_index": 2.415, "bulk_modulus_gpa": 46.914, "shear_modulus_gpa": 32.694, "electronic_dielectric_constant": 4.861, "hse06_gap_between_levels_at_gamma_ev": 1.697, "failures": [], "structure_from_the_learned_potential": {"cubic_cell_side_angstrom": 11.789, "positions_angstrom": {"H": [[0.476, 6.254, 10.653], [8.948, 9.628, 9.598], [6.368, 8.938, 8.53], [7.69, 7.633, 11.056], [10.325, 1.668, 9.376], [10.954, 2.055, 6.405], [2.876, 7.207, 0.497], [8.186, 4.278, 7.141], [0.606, 11.594, 4.892], [8.503, 7.417, 5.911], [9.543, 1.595, 3.776], [4.917, 7.405, 9.672], [0.461, 0.278, 8.796], [2.696, 2.585, 3.711], [3.024, 5.981, 10.102], [7.559, 0.641, 2.004], [8.302, 5.595, 8.78], [8.358, 11.18, 4.223], [9.656, 11.477, 10.927], [7.526, 8.996, 4.43], [10.532, 3.259, 8.303], [6.118, 4.239, 11.623], [5.806, 3.219, 4.703], [4.377, 0.08, 3.198], [1.822, 1.6, 5.867], [8.683, 7.64, 2.943], [6.903, 10.819, 11.664], [0.352, 2.196, 3.105], [10.055, 3.901, 0.97], [8.185, 8.052, 8.024], [7.896, 1.747, 11.693], [4.516, 10.746, 10.214]], "N": [[3.246, 0.918, 8.071], [2.18, 9.716, 4.034], [4.2, 0.336, 5.807], [4.924, 4.909, 2.054], [7.518, 5.938, 1.276], [10.515, 9.15, 7.395], [4.755, 1.535, 10.511], [8.506, 4.043, 6.209], [4.509, 5.487, 4.901], [10.196, 7.294, 9.489], [11.046, 4.836, 5.3], [8.608, 5.148, 3.702], [10.197, 3.53, 1.905], [5.823, 0.135, 8.334], [6.992, 10.416, 6.483], [1.743, 5.084, 6.743], [2.75, 3.501, 8.991], [3.496, 3.176, 3.507], [3.8, 3.219, 6.398], [9.041, 2.408, 4.124], [10.061, 1.642, 6.663], [5.894, 7.745, 6.188], [0.309, 7.058, 6.427], [7.346, 3.286, 1.943], [2.555, 8.143, 8.708], [9.413, 6.975, 5.786], [6.262, 7.018, 3.461], [3.113, 7.694, 5.848], [4.91, 9.494, 4.322], [4.275, 9.834, 7.323], [8.613, 0.081, 8.52], [7.502, 1.123, 6.129], [11.511, 11.606, 8.265], [1.436, 9.864, 6.734], [3.507, 7.337, 3.084], [11.252, 9.245, 4.818], [4.137, 5.825, 7.723], [6.975, 11.229, 10.738]], "Si": [[7.82, 6.464, 2.893], [8.722, 2.344, 5.813], [3.166, 11.609, 1.036], [11.048, 9.028, 3.094], [11.567, 7.569, 10.583], [0.099, 3.476, 2.366], [0.386, 5.263, 3.939], [9.607, 9.919, 1.577], [8.512, 6.615, 0.019], [7.079, 1.752, 1.146], [0.025, 5.353, 6.836], [7.275, 0.058, 7.461], [6.224, 8.355, 4.541], [3.272, 1.867, 9.545], [5.506, 0.038, 10.008], [4.444, 3.739, 4.877], [1.727, 6.436, 5.595], [3.437, 8.611, 4.268], [1.34, 9.062, 9.701], [4.584, 6.586, 6.236], [9.478, 8.472, 8.553], [8.522, 11.163, 10.056], [10.787, 8.071, 6.019], [11.152, 4.436, 8.896], [4.384, 11.552, 7.439], [1.275, 3.585, 10.007], [1.961, 10.003, 2.282], [7.183, 11.528, 5.059], [10.4, 7.804, 0.744], [4.758, 1.594, 0.536], [0.123, 7.024, 2.379], [3.805, 3.51, 1.816], [8.775, 3.591, 2.908], [0.911, 10.177, 5.112], [1.472, 10.892, 11.348], [0.166, 10.005, 7.936], [1.535, 1.492, 11.062], [4.772, 6.152, 3.267], [6.457, 4.594, 1.225], [3.178, 1.603, 6.446], [2.808, 8.933, 7.198], [4.961, 11.302, 4.434], [1.696, 3.519, 0.593], [3.67, 6.848, 9.113], [3.093, 4.372, 7.514], [0.01, 11.011, 1.455], [5.913, 9.218, 7.163], [2.337, 7.695, 1.802], [10.144, 0.844, 8.173], [9.362, 5.26, 5.27], [9.409, 5.738, 9.777]]}}, "structure_relaxed_by_dft": {"cubic_cell_side_angstrom": 11.789, "positions_angstrom": {"H": [[0.477, 6.231, 10.653], [8.988, 9.602, 9.639], [6.386, 8.948, 8.514], [7.729, 7.538, 10.988], [10.317, 1.704, 9.371], [10.972, 2.002, 6.389], [2.887, 7.236, 0.505], [8.265, 4.26, 7.167], [0.587, 11.635, 4.93], [8.491, 7.41, 5.917], [9.554, 1.612, 3.749], [4.936, 7.444, 9.632], [0.368, 0.23, 8.988], [2.65, 2.676, 3.753], [3.05, 5.987, 10.117], [7.462, 0.656, 2.141], [8.308, 5.588, 8.79], [8.358, 11.214, 4.195], [9.658, 11.453, 10.935], [7.546, 9.021, 4.426], [10.465, 3.28, 8.265], [6.113, 4.263, 11.588], [5.839, 3.247, 4.686], [4.372, 0.151, 3.22], [1.825, 1.623, 5.85], [8.7, 7.652, 2.953], [6.855, 10.752, 11.647], [0.314, 2.192, 3.123], [10.029, 3.804, 0.925], [8.16, 8.045, 8.06], [7.878, 1.657, 11.787], [4.471, 10.716, 10.051]], "N": [[3.258, 0.941, 8.07], [2.165, 9.757, 4.034], [4.205, 0.345, 5.812], [4.914, 4.932, 2.048], [7.525, 5.931, 1.276], [10.51, 9.151, 7.408], [4.742, 1.502, 10.532], [8.533, 4.037, 6.215], [4.508, 5.509, 4.885], [10.209, 7.275, 9.478], [11.055, 4.861, 5.273], [8.586, 5.148, 3.711], [10.17, 3.538, 1.895], [5.827, 0.157, 8.329], [6.983, 10.441, 6.468], [1.75, 5.107, 6.716], [2.732, 3.506, 8.967], [3.499, 3.188, 3.529], [3.813, 3.238, 6.393], [9.051, 2.419, 4.114], [10.068, 1.611, 6.654], [5.873, 7.774, 6.163], [0.296, 7.064, 6.403], [7.316, 3.291, 1.94], [2.544, 8.142, 8.698], [9.407, 6.978, 5.801], [6.261, 7.044, 3.444], [3.097, 7.712, 5.831], [4.905, 9.532, 4.315], [4.263, 9.844, 7.308], [8.598, 0.093, 8.53], [7.511, 1.126, 6.114], [11.486, 11.592, 8.343], [1.412, 9.866, 6.74], [3.508, 7.38, 3.075], [11.247, 9.268, 4.806], [4.13, 5.85, 7.706], [6.952, 11.175, 10.723]], "Si": [[7.825, 6.478, 2.894], [8.736, 2.338, 5.8], [3.701, 11.064, 0.945], [11.057, 9.057, 3.062], [11.578, 7.561, 10.594], [0.071, 3.46, 2.361], [0.364, 5.291, 3.901], [9.579, 9.921, 1.553], [8.542, 6.577, 0.03], [6.998, 1.718, 1.205], [0.023, 5.359, 6.824], [7.27, 0.075, 7.459], [6.225, 8.392, 4.516], [3.284, 1.878, 9.559], [5.484, 0.005, 10.004], [4.466, 3.755, 4.87], [1.724, 6.467, 5.589], [3.422, 8.656, 4.248], [1.368, 9.074, 9.743], [4.584, 6.602, 6.22], [9.473, 8.452, 8.548], [8.508, 11.168, 10.069], [10.779, 8.097, 6.004], [11.15, 4.429, 8.869], [4.385, 11.565, 7.447], [1.248, 3.497, 9.992], [1.996, 10.128, 2.256], [7.186, 11.534, 5.046], [10.4, 7.817, 0.765], [4.665, 1.538, 0.585], [0.141, 7.047, 2.362], [3.786, 3.518, 1.824], [8.747, 3.599, 2.895], [0.897, 10.207, 5.114], [1.647, 10.842, 11.454], [0.168, 9.996, 7.974], [1.526, 1.435, 11.065], [4.762, 6.182, 3.249], [6.433, 4.594, 1.21], [3.182, 1.621, 6.444], [2.792, 8.949, 7.195], [4.959, 11.332, 4.429], [1.684, 3.412, 0.602], [3.678, 6.862, 9.109], [3.093, 4.388, 7.501], [11.749, 11.05, 1.497], [5.91, 9.238, 7.155], [2.335, 7.778, 1.783], [10.141, 0.844, 8.186], [9.364, 5.267, 5.265], [9.422, 5.718, 9.787]]}}, "run_times": ["melt and quenches on learned NEPs in LAMMPS, and an anneal on PET-MAD-S 1.6, 6 runs (121 to 124 atoms): 3,113 to 4,303 s each on 4 vCPUs (Intel Xeon).", "r²SCAN+rVV10 relaxation in VASP, 6 runs (121 to 124 atoms): 606 to 2,524 s each on 16 vCPUs (AMD EPYC, Intel Xeon).", "r²SCAN response to a field in VASP, 3 runs (121 to 124 atoms): 1,373 to 1,638 s each on 16 vCPUs (AMD EPYC).", "r²SCAN response to a field in VASP (again, by damped steps, as the Born charges had missed their sum rule), 2 runs (124 atoms): 2,846 to 5,059 s each on 16 vCPUs (AMD EPYC).", "r²SCAN+rVV10 force constants in VASP, 3 runs (121 to 124 atoms): 572 to 1,311 s each on 16 vCPUs (AMD EPYC).", "r²SCAN+rVV10 elastic constants in VASP, 6 runs (121 to 124 atoms): 1,119 to 1,724 s each on 16 vCPUs (AMD EPYC, Intel Xeon).", "HSE06 levels in VASP, 4 runs (121 to 124 atoms): 99 to 614 s each on 16 vCPUs (AMD EPYC).", "r²SCAN optical spectrum in VASP, 4 runs (121 to 124 atoms): 357 to 937 s each on 16 vCPUs (AMD EPYC, Intel Xeon).", "r²SCAN response to a field in VASP, with no result: 61 s on 16 vCPUs (Intel Xeon)."]}